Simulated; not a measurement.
{"film": "amorphous In–Ga oxide (In:Ga = 3:1)", "defect": "two H in an oxygen vacancy", "method": "Plane-wave PAW DFT in VASP 6.6.1, with the potentials In_d, Ga_d_GW, Zn, O and H, at 450 eV, in a periodic amorphous cell of about 72 metal atoms, made self-consistent at the one k-point (¼, ¼, ¼). Each run begins with a rough one in PBEsol, which in a charged cell gives a BRMIX warning, as it starts from neutral atoms. Every run is a single point at a structure that r²SCAN relaxed in our DFT code, in a cell that a learned potential had quenched. A defect's structure is a minimum from a search about one site. It needn't be the lowest there, nor its charge the stable one. The cell has one defect for about 100 O, and a uniform background cancels any charge. Its O are matched to the perfect film's by the least movement, which also names any vacant site, and a distance from the defect is from the nearest of that site and its H. r²SCAN and LAK are meta-GGAs, and HSE06 is a screened hybrid. A quadrupole coupling, as NMR sees it, is C_Q = eQV_zz/h, where V_zz is the largest principal value in size of the electric field gradient at the nucleus, with the atoms at rest and no spin. η is that tensor's asymmetry, from 0 to 1, and near 1 the sign of C_Q means little. Q is 2.85783 for ²H, −25.58 for ¹⁷O, 772 for ¹¹⁵In, 107 for ⁷¹Ga and 122 for ⁶⁷Zn, in mb (Pyykkö, Mol. Phys. 116, 1328, 2018), the last good to 8%. The cores are frozen, so their polarisation is left out. The atoms described are any H, any hydroxyl's O, the nearest metal to any H on metal and, where electrons are trapped, the nearby metal or pair of metals whose spheres gain most s electrons in r²SCAN. Beside an H, those must also match the metals that hold the electrons in our DFT code. If that leaves no O or no metal, the most changed one is added, which is that within 4 Å whose 1s level the defect moves most, up or down. In, Ga and Zn count as bonded to O within 2.65, 2.35 and 2.5 Å, and to H within 2.45, 2.2 and 2.25, and H to O within 1.3.", "film's_making": "The film is modelled by 8 cubic, periodic and stoichiometric cells of 180 atoms, with no surface and no hydrogen of their own. A learned potential cooled each from a melt, at 10 K/ps from 1,900 to 700 K, at no pressure. r²SCAN relaxed the cells to zero pressure, though a cube keeps a shear stress of about 1 GPa, and aged them: it put a vacancy (neutral, and +2) or a proton at each O, or a hydride beside each metal atom, relaxed, undid that and relaxed again, and kept any form that was over 0.04 eV lower with no O–O or metal–metal bond. A wider search can still find lower ones. A sputtered or ALD film isn't made so, and its structure may differ.", "known_errors": "Against PySCF's r²SCAN with all electrons in 11 small molecules, the gradients at In, Ga and Zn were on average 10 to 12% too small with the usual potentials, and 2 to 4% with semicore ones, which free the next s and p shells. With either they were about 4% too small at O, and 3% too large at H. In four cells of amorphous InGaZnO₄, semicore potentials raised In's by 10%, Ga's by 9% and Zn's by 4%. No value here is corrected for that. In five defects' cells with the usual potentials, a cutoff of 600 eV or four k-points moved an element's in r²SCAN by under 1% on average. No larger cell was tried, and no second code has repeated a film.", "lab_check": "Against seven measured couplings of Zn, Ga and O in crystalline oxides and hydroxides, r²SCAN's median miss was 20%, which misses our bar of 15%, LAK's 20% and HSE06's 18%. r²SCAN's were 20 to 26% too small at three Ga, 43% at the one Zn, and up to 17% too large at three O. With semicore potentials, which we tried afterwards, its median miss was 18%. We found none at In or H, or in a film.", "series": "Quadrupole couplings: pairs of H in oxygen vacancies in amorphous In–Ga oxide (In:Ga = 3:1)", "cell": {"name": "cell 2, site 76", "atoms_with_no_defect": "In54 Ga18 O108", "side_Å": 13.36, "film's_density_g/cm³": 6.51}, "charge": "+2", "hydrogen_is": "one H on metal and a hydroxyl", "metals_about_the_vacant_site_in_the_perfect_film": "InGa2", "atoms_within_4_Å_of_the_defect_or_described_below,_by_their_numbers_in_this_cell,_xyz_in_Å": "the vacant site: 0.07 -0.45 -0.45; H 179: 0.00 0.00 0.00; H 180: 3.14 1.40 -0.84; O 133: 3.31 1.93 -0.02; Ga 56: 0.36 -0.85 1.32; O 117: 2.65 0.44 -2.13; In 5: 0.68 0.84 -1.53; O 105: 0.08 -0.88 -2.55; O 169: 5.66 0.87 -1.41; Ga 64: -0.99 -2.37 -1.96; In 4: 5.34 2.86 -0.44; O 136: 0.97 2.94 -1.30; In 0: 4.30 -0.89 -1.76; In 20: 3.56 0.84 1.80; O 151: -0.48 -2.52 1.27; O 162: -2.39 -0.99 -1.60; O 95: -0.71 -0.23 2.70; O 100: 0.54 2.31 1.54; O 176: 2.09 -0.75 1.76; Ga 55: -2.40 0.87 -1.26; O 173: 4.39 -0.89 0.40; O 147: -2.45 1.44 0.50; In 22: 1.94 3.62 0.56; O 140: 4.42 3.65 -2.14; In 12: 2.41 3.70 -2.68; O 126: 0.44 -3.37 -1.32; O 170: -1.11 1.67 -2.34; O 149: 5.72 1.64 1.47; Ga 71: 0.56 -3.80 0.50; O 141: 3.47 3.57 2.00; In 35: 2.47 0.35 -4.27; In 17: 0.28 1.45 3.47; O 107: 2.49 2.49 -4.39; In 49: 6.38 -0.17 0.40; O 73: 2.37 -3.43 0.59; In 26: -1.13 -0.37 -4.17; O 128: 2.37 5.25 -0.83", "nuclei": [{"nucleus": "²H of atom 179", "is": "an H on metal", "neighbours_(and_how_many_O_each_metal_has)": "Ga at 1.61 Å (3 O), In at 1.87 Å (4 O); nearest O at 2.70 and 2.80 Å", "C_Q_MHz": {"r²SCAN": 0.099, "LAK": 0.103, "HSE06": 0.101}, "η": {"r²SCAN": 0.14, "LAK": 0.14, "HSE06": 0.14}}, {"nucleus": "²H of atom 180", "is": "a hydroxyl's H", "neighbours_(and_how_many_O_each_metal_has)": "nearest O at 0.995 and 1.68 Å; its O has In at 2.14 Å (6 O), In at 2.25 Å (6 O), In at 2.27 Å (6 O)", "C_Q_MHz": {"r²SCAN": 0.202, "LAK": 0.199, "HSE06": 0.202}, "η": {"r²SCAN": 0.01, "LAK": 0.02, "HSE06": 0.01}}, {"nucleus": "¹⁷O of atom 133", "is": "a hydroxyl's O", "neighbours_(and_how_many_O_each_metal_has)": "In at 2.14 Å (6 O), In at 2.25 Å (6 O), In at 2.27 Å (6 O); H at 0.995 Å", "from_the_defect_Å": 0.99, "in_the_perfect_film": "In at 2.09 Å (6 O), In at 2.21 Å (6 O), In at 2.29 Å (6 O), In at 2.33 Å (6 O)", "moved_from_there_Å": 0.23, "in_the_perfect_film_in_r²SCAN": {"C_Q_MHz": 3.52, "η": 0.14}, "C_Q_MHz": {"r²SCAN": -4.51, "LAK": -4.76, "HSE06": -4.53}, "η": {"r²SCAN": 0.49, "LAK": 0.47, "HSE06": 0.48}}, {"nucleus": "⁷¹Ga of atom 56", "is": "the nearest metal to an H on metal", "neighbours": "O at 1.79, 1.86 and 1.87 Å; H at 1.61 Å; nearest metal In at 2.99 Å", "from_the_defect_Å": 1.61, "in_the_perfect_film": "O at 1.81, 1.81, 1.87 and 1.88 Å; nearest metal In at 2.98 Å", "moved_from_there_Å": 0.18, "in_the_perfect_film_in_r²SCAN": {"C_Q_MHz": 18.3, "η": 0.24}, "C_Q_MHz": {"r²SCAN": -15.7, "LAK": -15.8, "HSE06": -16.7}, "η": {"r²SCAN": 0.5, "LAK": 0.5, "HSE06": 0.43}}], "other_atoms_within_4_Å": {"columns": "the atom (and its neighbours), its distance from the defect in Å, C_Q in MHz in the perfect film in r²SCAN, the same here in r²SCAN, LAK and HSE06, and η here in r²SCAN", "rows": ["O 117 (In3) 1.68 5.97 4.75 4.36 5.04 0.37", "In 5 (4 O and 1 H, was 6 O) 1.79 229 289 283 302 0.28", "O 105 (In2Ga) 2.15 4.67 4.50 4.21 4.68 0.09", "O 169 (In4) 2.63 2.14 -2.34 -2.15 -2.49 0.89", "Ga 64 (5 O) 2.66 -17.5 14.1 14.1 14.5 0.79", "In 4 (6 O) 2.66 -158 140 137 146 0.56", "O 136 (In4) 2.70 1.71 1.46 1.46 1.43 0.59", "In 0 (6 O) 2.72 -179 201 197 212 0.60", "In 20 (6 O) 2.74 -222 -159 -156 -167 0.32", "O 151 (InGa2) 2.74 5.27 4.93 4.59 5.15 0.57", "O 162 (InGa2, was In2Ga2) 2.77 3.83 5.06 -4.78 5.27 0.97", "O 95 (In3Ga) 2.80 3.28 3.36 3.06 3.58 0.20", "O 100 (In3, was In4) 2.83 2.58 4.16 3.82 4.38 0.07", "O 176 (In2Ga) 2.83 5.37 5.40 5.03 5.64 0.70", "Ga 55 (4 O) 2.84 13.6 11.7 11.8 12.1 0.32", "O 173 (In4) 2.88 2.40 2.48 2.28 2.61 0.62", "O 147 (In2Ga) 2.89 -4.70 -5.13 -4.84 -5.30 0.41", "In 22 (6 O) 2.89 -221 -115 -114 -124 0.76", "O 140 (In3) 2.90 -3.02 -2.86 -2.57 -3.08 0.53", "In 12 (6 O, was 5 O) 3.04 217 186 184 196 0.90", "O 126 (Ga3) 3.07 7.32 7.05 6.64 7.24 0.24", "O 170 (In2Ga) 3.08 3.97 -2.90 -2.84 -2.97 0.44", "O 149 (In3Ga) 3.47 -2.99 -2.52 -2.37 -2.61 0.61", "Ga 71 (4 O) 3.51 15.2 -14.9 -14.8 -15.7 0.27", "O 141 (In3) 3.59 3.22 2.65 2.43 2.83 0.58", "In 35 (6 O) 3.64 166 222 219 233 0.09", "In 17 (5 O) 3.77 257 243 240 256 0.49", "O 107 (In4) 3.77 1.94 2.03 1.91 2.15 0.44", "In 49 (5 O, was 6 O) 3.80 319 346 344 363 0.01", "O 73 (In2Ga) 3.90 4.51 4.00 3.62 4.25 0.23", "In 26 (5 O, was 7 O) 3.91 -296 -220 -219 -234 0.41", "O 128 (In3Ga) 3.94 2.73 -2.38 -2.31 -2.44 0.57"]}, "run_times": ["r²SCAN ground state, with core levels and field gradients, in VASP, 2 runs (180 to 181 atoms): 597 to 739 s each on 16 vCPUs (AMD EPYC).", "LAK ground state, with core levels and field gradients, in VASP (181 atoms): 964 s on 16 vCPUs (AMD EPYC).", "HSE06 ground state, with core levels and field gradients, in VASP (181 atoms): 3,562 s on 16 vCPUs (AMD EPYC)."]}